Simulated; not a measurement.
{"formula": "SrMgO2", "space_group": "Pnma", "property": "electric field gradients and quadrupole couplings", "method": {"name": "r²SCAN", "program": "dft", "known_error": "In our tests on 74 crystals, 83 quadrupole couplings of various elements lay typically 10% from the measured ones, and within 25% four times in five, though small ones can be far off."}, "notes": ["The gradients are for atoms at rest. Vzz is the tensor's principal value of largest size. A coupling is the size of eQVzz/h, for the isotope's tabulated quadrupole moment Q (Stone, IAEA, INDC(NDS)-0833, 2021). A site's number counts its element's sites in the structure's order.", "The remaining notes are on the crystal's structure and ground state.", "The gap in r²SCAN is typically 20 to 30% too narrow, by our tests."], "caution": "The crystal's structure or ground state is in some doubt; see the notes after the results.", "structure": {"cell": {"a": 5.828, "b": 3.35, "c": 11.313}, "sites": [["Sr", "4c", 0.1723, 0.25, 0.1309], ["Mg", "4c", 0.3152, 0.25, 0.8685], ["O", "4c", 0.0712, 0.25, 0.7435], ["O", "4c", 0.25, 0.25, 0.4585]], "relaxed_in": "r²SCAN", "starting_structure": "a calculated one from the Open Quantum Materials Database"}, "values": {"sites": {"Sr": {"Vzz_1e21_V_per_m2": 1.54, "asymmetry": 0.46, "isotope": "87Sr", "quadrupole_coupling_size_MHz": 11.4, "highest_NQR_line_MHz": 1.86}, "Mg": {"Vzz_1e21_V_per_m2": 1.43, "asymmetry": 0.34, "Vzz_axis": "towards a neighbouring O", "isotope": "25Mg", "quadrupole_coupling_size_MHz": 6.88, "highest_NQR_line_MHz": 2.02}, "O1": {"Vzz_1e21_V_per_m2": 1.79, "asymmetry": 0.56, "isotope": "17O", "quadrupole_coupling_size_MHz": 1.11, "highest_NQR_line_MHz": 0.316}, "O2": {"Vzz_1e21_V_per_m2": -1.28, "asymmetry": 0.13, "isotope": "17O", "quadrupole_coupling_size_MHz": 0.792, "highest_NQR_line_MHz": 0.237}}}, "ground_state": {"method": "r²SCAN", "program": "dft", "energy_above_hull_meV_per_atom": 104, "magnetic_order": "none"}, "notes_on_the_results": {"notes": ["The remaining notes are on the crystal's structure and ground state.", "Started from a learned potential's guess instead, DFT relaxes the crystal into another form, with space group Pnma and 13.22 Å³ per atom, which is 17 meV per atom lower, and which the energy above the hull doesn't count."]}, "run_times": {"this_property": ["r²SCAN single point with electric field gradients (16 atoms, 180 k-points): 10 s on 4 vCPUs (AMD EPYC)."]}}